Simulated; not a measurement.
{"series": "dissociative adsorption, as the site changes (reaction: SiH₂Cl₂(g) → SiHCl₂* + H*; crystal: 4H-SiC; face: (000-1) with bilayer steps; cover of the other sites: H)", "what_changes": "the site", "about": "These values are gathered from the members' own records, and the series may have further members that aren't given here. A pair of members is compared in the methods that have both. The methods disagree on it if two put it in opposite orders, each by more than any stated margin, and it's otherwise too close to tell if one is within that margin. Signs are counted likewise. A percentage is null where the mean size is within the margin. Agreement between methods doesn't show that they're right.", "quantities": [{"quantity": "the adsorption energy, in eV", "methods_and_checks": ["Plane-wave PAW DFT on slabs in the DFT code, with no zero-point terms. A learned potential proposed the structures, r²SCAN+rVV10 converged them, and any other method is a single point on those. This sort of step missed our check against measurements. Against 3 measured activation energies of hydrides' and HCl's sticking on Si(001) and Ge(001), with zero-point terms added and the lowest of our mechanisms for each, r²SCAN+rVV10 was off by 0.33 eV on average (98% of their mean size), and too low in each. On the same structures the error was 0.26 eV (77%) in HSE06-D3(BJ), 0.21 eV (62%) in rev-vdW-DF2, 0.19 eV (57%) in RPBE. An apparent activation energy of sticking is only a rough measure of the saddle's energy from the gas. RPBE has no dispersion term, so can put a state that dispersion binds, as it does a large adsorbed molecule, far too high. The methods' agreement is therefore also counted without it."], "members": [{"member": "at an atom of a step's edge and a top atom bonded to it (bare Si and bare C)", "r²SCAN+rVV10": -0.46, "HSE06-D3(BJ)": -0.61, "rev-vdW-DF2": -0.43, "RPBE": 0.23, "ωB97M-V": -0.58}, {"member": "at an atom of a step's edge and the lower terrace's nearest (bare Si and bare C)", "r²SCAN+rVV10": -0.41, "HSE06-D3(BJ)": -0.61, "rev-vdW-DF2": -0.38, "RPBE": 0.17}], "agreement": {"margin": 0.03, "all methods but RPBE": {"on_each_member's_sign": {"agree": 2, "disagree": 0}, "on_each_pair's_order": {"agree": 0, "disagree": 0, "too_close_to_tell": 1}}, "all methods": {"on_each_member's_sign": {"agree": 0, "disagree": 2}, "on_each_pair's_order": {"agree": 0, "disagree": 1}}, "HSE06-D3(BJ) against r²SCAN+rVV10": {"on_each_member's_sign": {"agree": 2, "disagree": 0}, "on_each_pair's_order": {"agree": 0, "disagree": 0, "too_close_to_tell": 1}, "mean_difference": -0.175, "mean_absolute_difference_as_percent_of_the_mean_size": 40.2, "mean_absolute_difference_in_changes_between_members_as_percent_of_their_mean_size": 100.0}, "rev-vdW-DF2 against r²SCAN+rVV10": {"on_each_member's_sign": {"agree": 2, "disagree": 0}, "on_each_pair's_order": {"agree": 1, "disagree": 0}, "mean_difference": 0.03, "mean_absolute_difference_as_percent_of_the_mean_size": 6.9, "mean_absolute_difference_in_changes_between_members_as_percent_of_their_mean_size": 0.0}, "RPBE against r²SCAN+rVV10": {"on_each_member's_sign": {"agree": 0, "disagree": 2}, "on_each_pair's_order": {"agree": 0, "disagree": 1}, "mean_difference": 0.635, "mean_absolute_difference_as_percent_of_the_mean_size": 146.0, "mean_absolute_difference_in_changes_between_members_as_percent_of_their_mean_size": 220.0}}}, {"quantity": "the reaction energy, in eV", "methods_and_checks": ["Plane-wave PAW DFT on slabs in the DFT code, with no zero-point terms. A learned potential proposed the structures, r²SCAN+rVV10 converged them, and any other method is a single point on those. This sort of step missed our check against measurements. Against 3 measured activation energies of hydrides' and HCl's sticking on Si(001) and Ge(001), with zero-point terms added and the lowest of our mechanisms for each, r²SCAN+rVV10 was off by 0.33 eV on average (98% of their mean size), and too low in each. On the same structures the error was 0.26 eV (77%) in HSE06-D3(BJ), 0.21 eV (62%) in rev-vdW-DF2, 0.19 eV (57%) in RPBE. An apparent activation energy of sticking is only a rough measure of the saddle's energy from the gas. RPBE has no dispersion term, so can put a state that dispersion binds, as it does a large adsorbed molecule, far too high. The methods' agreement is therefore also counted without it."], "members": [{"member": "at an atom of a step's edge and a top atom bonded to it (bare Si and bare C)", "r²SCAN+rVV10": -3.3, "HSE06-D3(BJ)": -3.56, "rev-vdW-DF2": -3.13, "RPBE": -2.26, "ωB97M-V": -3.48}, {"member": "at an atom of a step's edge and the lower terrace's nearest (bare Si and bare C)", "r²SCAN+rVV10": -3.53, "HSE06-D3(BJ)": -4.0, "rev-vdW-DF2": -3.52, "RPBE": -2.68}, {"member": "at two neighbouring atoms of a step's edge (bare Si and bare Si)", "note": "Its own record lists a doubt. The program warned of one of its states in RPBE.", "r²SCAN+rVV10": -3.08, "HSE06-D3(BJ)": -3.51, "rev-vdW-DF2": -3.11, "RPBE": -2.22, "ωB97M-V": -3.58}], "agreement": {"margin": 0.03, "all methods but RPBE": {"on_each_member's_sign": {"agree": 3, "disagree": 0}, "on_each_pair's_order": {"agree": 2, "disagree": 1}}, "all methods": {"on_each_member's_sign": {"agree": 3, "disagree": 0}, "on_each_pair's_order": {"agree": 2, "disagree": 1}}, "HSE06-D3(BJ) against r²SCAN+rVV10": {"on_each_member's_sign": {"agree": 3, "disagree": 0}, "on_each_pair's_order": {"agree": 3, "disagree": 0}, "mean_difference": -0.387, "mean_absolute_difference_as_percent_of_the_mean_size": 11.7, "mean_absolute_difference_in_changes_between_members_as_percent_of_their_mean_size": 46.7}, "rev-vdW-DF2 against r²SCAN+rVV10": {"on_each_member's_sign": {"agree": 3, "disagree": 0}, "on_each_pair's_order": {"agree": 2, "disagree": 0, "too_close_to_tell": 1}, "mean_difference": 0.05, "mean_absolute_difference_as_percent_of_the_mean_size": 2.1, "mean_absolute_difference_in_changes_between_members_as_percent_of_their_mean_size": 44.4}, "ωB97M-V against r²SCAN+rVV10": {"on_each_member's_sign": {"agree": 2, "disagree": 0}, "on_each_pair's_order": {"agree": 0, "disagree": 1}, "mean_difference": -0.34, "mean_absolute_difference_as_percent_of_the_mean_size": 10.7, "mean_absolute_difference_in_changes_between_members_as_percent_of_their_mean_size": 145.5}, "RPBE against r²SCAN+rVV10": {"on_each_member's_sign": {"agree": 3, "disagree": 0}, "on_each_pair's_order": {"agree": 3, "disagree": 0}, "mean_difference": 0.917, "mean_absolute_difference_as_percent_of_the_mean_size": 27.7, "mean_absolute_difference_in_changes_between_members_as_percent_of_their_mean_size": 42.2}}}]}